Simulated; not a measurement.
{"material": "amorphous Al₀.₈Sc₀.₂O₁.₅ on GaAs", "family": "amorphous insulators on silicon, germanium and other cubic channels", "design": {"channel": "GaAs", "host": "Al", "guest": "Sc", "share": 0.2, "nitrogen": 0}, "what": "one cell of amorphous Al₀.₈Sc₀.₂O₁.₅", "formula": "Al40Sc10O75", "method": "Quenched from the melt with the learned potential PET-MAD, which also gave the vibrations, and relaxed with its cell in r²SCAN (our DFT code). The gap with vibrations is from one snapshot, so its difference from the gap at rest is noisy. A gap is at Γ. It passes over one filled level for every 20 anions, and up to as many empty ones that are spread over fewer than ten atoms. The number of empty levels that are passed over is 1 in r²SCAN, 0 in HSE06, and in dielectric-dependent PBE0 0 at rest and 0 in the snapshot. So those four gaps may not all end on the same level. With no empty level passed over in each, and the same filled ones, the gaps would be 4.29, 5.57, 7.07 and 6.66 eV. Our DFT code is version 0.2.0, and VASP is version 6.6.1, in our patched build r10. PET-MAD gives forces in two ways, as the gradient of its energy and by a quicker direct prediction, which needn't agree with it. This cell was quenched with the gradient, and the glasses in the method's own check against measurements with the direct forces. The optical permittivity is from r²SCAN in VASP.", "check_against_measurements": {"summary": "This method failed its check, against internal photoemission from one group on 12 channels and photoemission from seven groups on silicon. Between channels, a change in the insulator's conduction edge over the channel's valence edge was 0.68 eV off (root mean square), where 0.5 was allowed and predicting no change gives 0.70. A change of insulator was 0.69 eV off for electrons, against 0.64, and 0.87 for holes, against 0.92. Without silica, both were about twice as far off as predicting no change. Against internal photoemission, the conduction edges of insulators other than silica lay 0.5 eV too low on silicon, on average, and 0.5 eV too high on germanium. Barriers for holes were 0.7 eV too high on average, and Al₂O₃'s and HfO₂'s on silicon 0.9 to 2.3 eV too high. Nine of the alloy channels weren't compared, SiGe among them. The channel's gap, which the barrier for electrons subtracts, is unchecked, as are the density, the permittivity and the bonds.", "properties": {}}, "caveats": ["By our own rule, a cell is partly crystallised if its cations' strongest Bragg peak is over half a perfect crystal's. Glassy ones have 0.15 to 0.4 of it, and some lie between.", "The hybrid's gaps of these glasses can miss those of real films by about 2 eV either way. Silica's is 9.9 eV against a measured 8.9 (Afanas'ev and Stesmans, 2000)."], "quench_ps": 13.8, "partly_crystallised": false, "density_g_cm3": 3.215, "optical_permittivity_zz": 3.079, "gap_ev": {"r2scan": 4.65, "hse06": 5.565, "dielectric_dependent_pbe0": 7.073, "dielectric_dependent_pbe0_with_vibrations": 6.665}, "cations": {"Al": {"anions_around": 4.575, "median_bond_angstrom": 1.809}, "Sc": {"anions_around": 6.0, "median_bond_angstrom": 2.133}}, "largest_force_left_ev_angstrom": 0.06, "structure_from_learned_potential": {"lattice_angstrom": [[11.232, 0.0, 0.0], [0.0, 11.232, 0.0], [0.0, 0.0, 11.232]], "sites_fractional": [["O", 0.4565, 0.4784, 0.3206], ["O", 0.8482, 0.6055, 0.3999], ["O", 0.2701, 0.4008, 0.4119], ["O", 0.5609, 0.3944, 0.8495], ["Al", 0.5649, 0.6262, 0.6039], ["O", 0.3118, 0.3462, 0.1821], ["Al", 0.0862, 0.4179, 0.6223], ["O", 0.0727, 0.5098, 0.4849], ["Al", 0.0628, 0.7488, 0.8815], ["O", 0.0972, 0.3256, 0.77], ["O", 0.961, 0.4058, 0.2945], ["O", 0.574, 0.7713, 0.6726], ["Al", 0.3286, 0.7882, 0.3008], ["O", 0.905, 0.8132, 0.2109], ["Al", 0.9768, 0.8701, 0.0803], ["O", 0.9021, 0.1905, 0.1888], ["Al", 0.6958, 0.3188, 0.4907], ["Al", 0.2171, 0.395, 0.0685], ["Al", 0.2606, 0.3478, 0.7855], ["Al", 0.2336, 0.8676, 0.5546], ["Sc", 0.4815, 0.8578, 0.0902], ["Sc", 0.3574, 0.1713, 0.193], ["Al", 0.9127, 0.7399, 0.3478], ["Al", 0.9289, 0.4702, 0.4258], ["O", 0.5274, 0.3248, 0.5124], ["Al", 0.2017, 0.09, 0.9], ["Sc", 0.026, 0.1306, 0.6352], ["O", 0.0634, 0.6784, 0.3051], ["Al", 0.2057, 0.2517, 0.4102], ["O", 0.898, 0.4206, 0.032], ["O", 0.1125, 0.2675, 0.5422], ["Al", 0.8154, 0.1266, 0.3351], ["O", 0.6035, 0.6656, 0.4555], ["O", 0.9841, 0.8888, 0.9188], ["Sc", 0.3004, 0.6254, 0.691], ["O", 0.9761, 0.8328, 0.4549], ["Al", 0.5474, 0.7351, 0.8565], ["Al", 0.5562, 0.3828, 0.6911], ["O", 0.896, 0.1898, 0.75], ["O", 0.46, 0.6181, 0.7912], ["O", 0.8956, 0.9753, 0.6909], ["O", 0.6905, 0.2937, 0.6575], ["Al", 0.3112, 0.8474, 0.8344], ["Al", 0.6511, 0.6492, 0.0816], ["O", 0.7163, 0.0429, 0.2412], ["O", 0.1105, 0.9693, 0.5667], ["O", 0.8278, 0.4083, 0.8243], ["O", 0.0629, 0.7351, 0.0472], ["O", 0.2885, 0.417, 0.9293], ["O", 0.6518, 0.9773, 0.6716], ["O", 0.0414, 0.7662, 0.7122], ["Al", 0.0741, 0.1498, 0.1413], ["Sc", 0.5047, 0.1341, 0.4466], ["O", 0.7344, 0.8194, 0.3475], ["O", 0.4522, 0.0859, 0.6249], ["O", 0.7141, 0.5958, 0.9547], ["O", 0.6636, 0.5728, 0.2119], ["O", 0.3434, 0.8743, 0.6742], ["O", 0.086, 0.3102, 0.0874], ["Sc", 0.718, 0.1276, 0.7401], ["O", 0.22, 0.4758, 0.6862], ["Al", 0.9694, 0.8637, 0.6093], ["Al", 0.8288, 0.1214, 0.0513], ["Sc", 0.5764, 0.3911, 0.2307], ["O", 0.6794, 0.8039, 0.1023], ["Al", 0.9484, 0.3512, 0.1585], ["O", 0.0782, 0.973, 0.1604], ["O", 0.969, 0.14, 0.9796], ["Al", 0.7219, 0.843, 0.707], ["O", 0.6605, 0.5095, 0.6495], ["O", 0.3707, 0.9869, 0.1641], ["O", 0.2395, 0.9409, 0.9369], ["O", 0.4706, 0.1887, 0.0544], ["O", 0.2834, 0.6356, 0.3365], ["O", 0.5084, 0.6748, 0.0146], ["O", 0.2082, 0.5347, 0.1449], ["Sc", 0.4592, 0.5059, 0.9405], ["O", 0.1401, 0.1615, 0.2917], ["Al", 0.3049, 0.4824, 0.2722], ["Al", 0.5023, 0.932, 0.6271], ["Al", 0.5851, 0.8105, 0.389], ["Al", 0.153, 0.6328, 0.4299], ["O", 0.2967, 0.1853, 0.8255], ["O", 0.2511, 0.8852, 0.398], ["O", 0.8371, 0.9618, 0.0788], ["Al", 0.803, 0.4213, 0.6709], ["Al", 0.7637, 0.8894, 0.2105], ["O", 0.5659, 0.1711, 0.8312], ["Al", 0.4185, 0.4316, 0.4683], ["O", 0.4299, 0.5489, 0.5728], ["O", 0.6905, 0.8161, 0.8603], ["Al", 0.4326, 0.177, 0.7481], ["O", 0.9459, 0.5075, 0.6614], ["O", 0.7817, 0.0436, 0.8924], ["O", 0.4028, 0.3277, 0.7027], ["Al", 0.2314, 0.9514, 0.0999], ["Al", 0.57, 0.2754, 0.9627], ["O", 0.7059, 0.1748, 0.4361], ["Al", 0.8437, 0.5244, 0.9299], ["O", 0.9474, 0.6304, 0.868], ["O", 0.6888, 0.4218, 0.3719], ["Sc", 0.9615, 0.3006, 0.8792], ["O", 0.342, 0.1707, 0.3971], ["O", 0.5205, 0.9277, 0.4702], ["Sc", 0.0741, 0.9804, 0.3741], ["O", 0.6992, 0.213, 0.0529], ["Al", 0.6976, 0.5781, 0.3617], ["O", 0.4818, 0.7944, 0.27], ["O", 0.2087, 0.1207, 0.057], ["O", 0.4527, 0.8553, 0.8935], ["Al", 0.5954, 0.1198, 0.1391], ["O", 0.9379, 0.0771, 0.4161], ["O", 0.0902, 0.0702, 0.7934], ["Al", 0.9415, 0.026, 0.8433], ["Al", 0.1452, 0.6774, 0.166], ["O", 0.5339, 0.1988, 0.2666], ["O", 0.2116, 0.7105, 0.5543], ["O", 0.2563, 0.7954, 0.1585], ["Al", 0.7135, 0.9201, 0.9757], ["O", 0.8294, 0.7501, 0.6448], ["O", 0.2221, 0.7194, 0.8399], ["O", 0.544, 0.4103, 0.0624], ["O", 0.592, 0.9906, 0.0477], ["O", 0.8477, 0.3728, 0.5233], ["Al", 0.9333, 0.6524, 0.7125]]}, "structure_after_r2scan": {"lattice_angstrom": [[11.326, -0.006, 0.125], [-0.006, 11.216, 0.095], [0.125, 0.095, 11.098]], "sites_fractional": [["O", 0.4585, 0.4725, 0.3175], ["O", 0.8494, 0.6073, 0.3992], ["O", 0.2707, 0.403, 0.4147], ["O", 0.557, 0.3996, 0.8488], ["Al", 0.5665, 0.6302, 0.6067], ["O", 0.3068, 0.3412, 0.1852], ["Al", 0.0842, 0.4174, 0.6281], ["O", 0.0718, 0.5108, 0.4885], ["Al", 0.0628, 0.7433, 0.8797], ["O", 0.095, 0.3326, 0.7794], ["O", 0.9713, 0.4162, 0.2944], ["O", 0.5764, 0.7771, 0.672], ["Al", 0.3275, 0.7887, 0.2969], ["O", 0.8995, 0.8022, 0.2093], ["Al", 0.9772, 0.8642, 0.0798], ["O", 0.9119, 0.1951, 0.2028], ["Al", 0.6955, 0.3172, 0.4909], ["Al", 0.2196, 0.3935, 0.0674], ["Al", 0.2587, 0.3485, 0.7856], ["Al", 0.2352, 0.8654, 0.5534], ["Sc", 0.4812, 0.8607, 0.0863], ["Sc", 0.3582, 0.1684, 0.1977], ["Al", 0.9291, 0.7328, 0.3451], ["Al", 0.9304, 0.4715, 0.4293], ["O", 0.5272, 0.3216, 0.508], ["Al", 0.191, 0.089, 0.8938], ["Sc", 0.0117, 0.1272, 0.6207], ["O", 0.0736, 0.6759, 0.3041], ["Al", 0.205, 0.2541, 0.4121], ["O", 0.8962, 0.4149, 0.0347], ["O", 0.1086, 0.2687, 0.5444], ["Al", 0.8229, 0.1266, 0.3456], ["O", 0.6021, 0.6684, 0.4534], ["O", 0.9859, 0.8839, 0.9165], ["Sc", 0.3017, 0.6242, 0.6912], ["O", 0.9781, 0.8336, 0.4497], ["Al", 0.5487, 0.7431, 0.8474], ["Al", 0.5523, 0.3887, 0.6895], ["O", 0.8897, 0.1911, 0.738], ["O", 0.462, 0.623, 0.788], ["O", 0.8892, 0.9615, 0.6924], ["O", 0.6839, 0.297, 0.6576], ["Al", 0.3103, 0.846, 0.8336], ["Al", 0.6506, 0.6518, 0.0789], ["O", 0.738, 0.0562, 0.2291], ["O", 0.1099, 0.9635, 0.5679], ["O", 0.8202, 0.4024, 0.8278], ["O", 0.0645, 0.7304, 0.047], ["O", 0.292, 0.4184, 0.9272], ["O", 0.6532, 0.9828, 0.6651], ["O", 0.0422, 0.7577, 0.7097], ["Al", 0.0743, 0.1509, 0.1427], ["Sc", 0.5009, 0.1348, 0.4514], ["O", 0.723, 0.8408, 0.351], ["O", 0.4515, 0.0845, 0.6326], ["O", 0.7153, 0.5939, 0.9542], ["O", 0.6648, 0.575, 0.2118], ["O", 0.3425, 0.8704, 0.672], ["O", 0.0888, 0.3102, 0.0883], ["Sc", 0.7113, 0.1306, 0.7417], ["O", 0.2207, 0.475, 0.6819], ["Al", 0.9721, 0.8572, 0.6071], ["Al", 0.8268, 0.1199, 0.0803], ["Sc", 0.5851, 0.3921, 0.2307], ["O", 0.6789, 0.8048, 0.1014], ["Al", 0.9546, 0.3544, 0.1619], ["O", 0.0757, 0.9679, 0.1646], ["O", 0.9595, 0.1382, 0.9878], ["Al", 0.7374, 0.8569, 0.7046], ["O", 0.6619, 0.5123, 0.648], ["O", 0.3665, 0.9874, 0.1589], ["O", 0.2334, 0.9404, 0.9313], ["O", 0.4717, 0.1934, 0.057], ["O", 0.2897, 0.6337, 0.333], ["O", 0.51, 0.6797, 0.0122], ["O", 0.218, 0.5347, 0.1401], ["Sc", 0.4583, 0.5119, 0.942], ["O", 0.1417, 0.1575, 0.2947], ["Al", 0.3099, 0.4798, 0.2695], ["Al", 0.5045, 0.9314, 0.63], ["Al", 0.5781, 0.8151, 0.3887], ["Al", 0.1612, 0.6256, 0.4297], ["O", 0.2898, 0.186, 0.8237], ["O", 0.2486, 0.8858, 0.3939], ["O", 0.8401, 0.9556, 0.0741], ["Al", 0.7992, 0.4189, 0.6722], ["Al", 0.7645, 0.8883, 0.2091], ["O", 0.5614, 0.1747, 0.8354], ["Al", 0.4191, 0.4293, 0.4691], ["O", 0.4363, 0.5441, 0.5755], ["O", 0.6909, 0.8198, 0.8573], ["Al", 0.4299, 0.1785, 0.7529], ["O", 0.9417, 0.5033, 0.6631], ["O", 0.779, 0.0395, 0.8848], ["O", 0.4027, 0.3287, 0.7021], ["Al", 0.229, 0.9523, 0.096], ["Al", 0.5698, 0.2822, 0.9629], ["O", 0.7068, 0.1727, 0.4386], ["Al", 0.8416, 0.5182, 0.9321], ["O", 0.9476, 0.6243, 0.8706], ["O", 0.6921, 0.424, 0.3727], ["Sc", 0.9533, 0.2924, 0.8778], ["O", 0.3389, 0.1719, 0.4015], ["O", 0.5098, 0.9299, 0.4705], ["Sc", 0.0805, 0.9823, 0.3745], ["O", 0.7013, 0.2179, 0.0542], ["Al", 0.6995, 0.5811, 0.3625], ["O", 0.4792, 0.7973, 0.2679], ["O", 0.203, 0.1172, 0.0533], ["O", 0.4512, 0.8602, 0.889], ["Al", 0.5947, 0.124, 0.1368], ["O", 0.9422, 0.0805, 0.4341], ["O", 0.078, 0.0755, 0.7908], ["Al", 0.9358, 0.0207, 0.8448], ["Al", 0.1524, 0.675, 0.161], ["O", 0.5335, 0.1901, 0.2697], ["O", 0.2172, 0.7076, 0.551], ["O", 0.2585, 0.7952, 0.1529], ["Al", 0.7153, 0.9203, 0.9747], ["O", 0.8308, 0.7466, 0.6434], ["O", 0.2223, 0.7169, 0.8403], ["O", 0.5416, 0.4154, 0.0646], ["O", 0.5951, 0.9932, 0.0516], ["O", 0.8466, 0.37, 0.5228], ["Al", 0.9299, 0.6481, 0.714]]}, "run_times": ["r²SCAN and HSE06 on the channel's crystal in our DFT code (8 atoms): 46 s on 16 vCPUs (Intel Xeon).", "melt and quench of the insulator on the channel with PET-MAD, 10 runs (250 atoms): 623 to 1,320 s each on 16 vCPUs (AMD EPYC, Intel Xeon).", "r²SCAN relaxation of the stack in our DFT code, 10 runs (250 atoms): 153 to 406 s each on 16 vCPUs (AMD EPYC, Intel Xeon).", "melt, quench and vibrations of the glass with PET-MAD, on its energy's gradient, 6 runs (125 atoms): 2,497 to 2,616 s each on 4 vCPUs (Intel Xeon).", "r²SCAN relaxation of the glass in our DFT code, 6 runs (125 atoms): 159 to 371 s each on 16 vCPUs (Intel Xeon).", "levels of the glass in our DFT code, once with HSE06 and twice with dielectric-dependent PBE0, 6 runs (125 atoms): 276 to 1,041 s each on 16 vCPUs (Intel Xeon)."]}